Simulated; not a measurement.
{"formula": "MnFe6Ge6", "space_group": "Immm", "property": "electric field gradients and quadrupole couplings", "method": {"name": "r²SCAN", "program": "dft", "known_error": "In our tests on 74 crystals, none a known magnet or with a U, 83 quadrupole couplings lay typically 10% from the measured ones, but small ones can be far off, and in four salts with nearly degenerate d orbitals Fe's Mössbauer splittings were mostly 1.6 to 3 times too large."}, "notes": ["The gradients are for atoms at rest. Vzz is the tensor's principal value of largest size. A coupling is the size of eQVzz/h, for the isotope's tabulated quadrupole moment Q (Stone, IAEA, INDC(NDS)-0833, 2021). A site's number counts its element's sites in the structure's order.", "The gradients are those of the magnetic state, whose order, uneven filling of the orbitals or slight distortion can give a site a gradient or an asymmetry that the structure's symmetry forbids. Where it makes a site's atoms differ, the largest is given. An NQR line leaves out the hyperfine field of that order, which would split it.", "The remaining notes are on the crystal's structure and ground state.", "r²SCAN puts the magnetic metals Cr, Fe and Co too low in energy beside many of their compounds, so one that has been made can seem unstable, most of all where that element is among its competing phases.", "r²SCAN can give a metal moments that are too large, or that the real one lacks, and can choose the wrong order."], "caution": "Some of these results are doubtful; see the notes after them.", "values": {"sites": {"Mn": {"Vzz_1e21_V_per_m2": -0.35, "asymmetry": 0.95, "Vzz_axis": "along b (towards a neighbouring Ge)", "isotope": "55Mn", "quadrupole_coupling_size_MHz": 2.79, "highest_NQR_line_MHz": 0.743}, "Fe1": {"Vzz_1e21_V_per_m2": -4.34, "asymmetry": 0.11}, "Fe2": {"Vzz_1e21_V_per_m2": -4.09, "asymmetry": 0.56}, "Ge1": {"Vzz_1e21_V_per_m2": -1.36, "asymmetry": 0.71, "isotope": "73Ge", "quadrupole_coupling_size_MHz": 6.44, "highest_NQR_line_MHz": 1.03}, "Ge2": {"Vzz_1e21_V_per_m2": -15.4, "asymmetry": 0.31, "isotope": "73Ge", "quadrupole_coupling_size_MHz": 73.2, "highest_NQR_line_MHz": 12.1}, "Ge3": {"Vzz_1e21_V_per_m2": -14.6, "asymmetry": 0.17, "isotope": "73Ge", "quadrupole_coupling_size_MHz": 69.1, "highest_NQR_line_MHz": 11.5}}}, "structure": {"cell": {"a": 5.02, "b": 8.111, "c": 8.699}, "sites": [["Mn", "2a", 0, 0, 0], ["Fe", "4h", 0, 0.246, 0.5], ["Fe", "8k", 0.25, 0.25, 0.25], ["Ge", "4g", 0, 0.3402, 0], ["Ge", "4i", 0, 0, 0.3258], ["Ge", "4j", 0.5, 0, 0.1594]], "relaxed_in": "r²SCAN", "starting_structure": "a calculated one from the Alexandria database"}, "ground_state": {"method": "r²SCAN", "program": "dft", "energy_above_hull_meV_per_atom": 37, "magnetic_order": "ferromagnetic"}, "notes_on_the_results": {"notes": ["At Mn, a coarser mesh of k-points changes the gradient by 6%.", "By Löwdin's projections, Mn's d orbitals hold 5.59 electrons, and dxy + dx²−y² − (dxz + dyz)/2 − dz² is −0.01, with z along the axis of Vzz. These counts move charge from anions to cations, so they compare only between sites with like neighbours, and to about 0.03 electron. A positive imbalance makes Vzz more positive, but uneven p orbitals, which aren't counted, often outweigh it.", "At Fe1, Fe2, Ge1, Ge2 and Ge3, a coarser mesh of k-points may change the gradient by up to a quarter, or by 0.04 × 10²¹ V/m² where it is small.", "Where the asymmetry is near 1, Vzz's sign and axis say little."]}, "run_times": {"this_property": ["r²SCAN single point with electric field gradients, 2 runs (13 atoms, spin-polarised): 46 s (540 k-points) and 90 s (1,215 k-points) on 16 vCPUs (AMD EPYC).", "r²SCAN single point (13 atoms, 540 k-points, spin-polarised): 53 s on 16 vCPUs (AMD EPYC).", "Together these used 50 vCPU-minutes."]}}